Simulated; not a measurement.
{"formula": "KBe2VF8", "space_group": "R-3", "property": "magnetic ground state among collinear orders", "method": {"name": "r²SCAN+U (U = 1 eV on V)", "program": "dft", "known_error": "On oxides and halides with a U in our tests, it told rightly whether a magnet has a net moment or is an antiferromagnet in 158 of 184, missed measured ordered moments by 0.3 μB on average, and gave an order to 10 of 11 that really have none. Its competing phases and elements may have used any of our builds. Put on one zero, their energies agreed within 0.13 meV per atom in nine of ten, but about one magnetic run in fifty ended in another state."}, "notes": ["The moments are spins alone, and a site's is that within a sphere whose radius is about 0.4 of its atom's shortest bond.", "In our tests on five chlorides and bromides, the gap in r²SCAN with a U was up to 1.5 eV too narrow. We have tested no fluoride, whose gap may be several eV too narrow."], "caution": "Some of these results are doubtful; see the notes after them.", "structure": {"cell": {"a": 4.767, "c": 23.158}, "sites": [["K", "3a", 0, 0, 0], ["Be", "6c", 0, 0, 0.2415], ["V", "3b", 0, 0, 0.5], ["F", "6c", 0, 0, 0.3052], ["F", "18f", 0.0134, 0.3739, 0.8831]], "relaxed_in": "r²SCAN+U (U = 1 eV on V)", "starting_structure": "a calculated one from the Alexandria database"}, "values": {"magnetic_order": "ferromagnetic", "kind_of_order_is_decided_in_this_method": false, "net_moment_μB_per_formula_unit": 2.0, "magnetisation_T": 0.15, "site_moments_μB": {"V": 1.55}, "list_of_orders": [{"order": "parallel spins", "energy_meV_per_magnetic_atom": 0}, {"order": "spins opposed in none of the V–V pairs at 4.77 Å and all at 8.20 Å", "energy_meV_per_magnetic_atom": 0.0}, {"order": "spins opposed in 2/3 of the V–V pairs at 4.77 Å and 1/3 at 8.20 Å", "energy_meV_per_magnetic_atom": 0.1}, {"order": "spins opposed in 2/3 of the V–V pairs at 4.77 Å and 2/3 at 8.20 Å", "energy_meV_per_magnetic_atom": 0.1}]}, "ground_state": {"method": "r²SCAN+U", "program": "dft", "energy_above_hull_meV_per_atom": 19}, "notes_on_the_results": {"notes": ["By their coarse meshes of k-points, the list's energies can be several meV off.", "The lowest orders that were compared lie within 1 meV per magnetic atom of each other, so in this method the crystal would order only below about 10 K, if at all, unless other pairs of spins couple more strongly.", "The magnetic order is undecided, since the lowest states are too close to rank with confidence. One of them has opposed spins and no net moment, and the values are for another.", "This is the lowest state found from five collinear starts. The list's distances and energies, per V, are from rougher runs with fewer k-points, on the structure relaxed from parallel spins. With the full k-points, and relaxed only where that promised a gain, the best other state lies within 0.1 meV per V of it. The list leaves out the state without moments, which lies at +2295.", "The electrons with a U may settle in several states, and this is the lowest that a search found in this cell."]}}